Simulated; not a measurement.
{"formula": "Zr5Au3B", "space_group": "P6_3/mcm", "property": "relaxed structure and formation energy", "method": {"name": "r²SCAN", "program": "our DFT code", "known_error": "On alloys and other crystals with few anions or none in our tests, it missed measured formation enthalpies by 0.05 eV per atom and volumes by 1.5% on average. Its competing phases and elements may have used any of our builds. Put on one zero, their energies agreed within 0.13 meV per atom in nine of ten, but about one magnetic run in fifty ended in another state."}, "notes": ["A learned potential took the relaxation's first steps, and DFT finished it. No distortion of lower symmetry was looked for, except any that an order of spins or orbitals brings, so the crystal may be unstable against one.", "The values with spin–orbit coupling rest on a further run, with no atom moved. All the others leave it out. In our tests on six compounds, our DFT code and VASP differed by 0.01 eV per atom on average in the coupling's effect on the formation energy.", "The hull is built from a list of measured and predicted phases of these elements, in the same method. Most of those were relaxed by a learned potential and then loosely by DFT, which in a few left the potential's cell as it was.", "In our tests the cohesive energies of 22 transition metals missed by 0.4 eV per atom on average, and a compound carries its elements' errors in proportion.", "The states at the Fermi level are averaged over about 0.1 eV.", "A label such as Zr1 counts that element's sites, in the structure's order.", "The formation energy is relative to ω-Zr (lower in r²SCAN than its usual form), fcc Au and α-rhombohedral B.", "Our list of phases has no other structure of this formula, so none was compared."], "values": {"formation_energy_eV_per_atom": -0.617, "energy_above_hull_meV_per_atom": 0, "cohesive_energy_eV_per_atom": 5.61, "band_gap_eV": 0.0, "states_at_fermi_level_per_eV_per_atom": 0.81, "unenhanced_sommerfeld_coefficient_mJ_per_K2_per_mol_of_atoms": 1.91, "density_g_per_cm3": 10.35, "volume_Å3_per_atom": 18.85, "magnetic_order": "none", "formation_energy_with_spin_orbit_eV_per_atom": -0.657, "band_gap_with_spin_orbit_eV": 0.0, "states_at_fermi_level_with_spin_orbit_per_eV_per_atom": 0.73, "dimensions_of_bonding": 3, "is_polar": false, "nearest_neighbours_Å": {"Zr–B": 2.41, "Zr–Zr": 2.72, "Zr–Au": 2.91}, "neighbours": {"Zr1": "8 Zr (2 at 2.72 and 6 at 3.60 Å) and 6 Au at 2.91 Å", "Zr2": "2 B at 2.41 Å (69° apart), 5 Au (2 at 2.99, 1 at 3.06 and 2 at 3.09 Å) and 10 Zr (4 at 3.37, 2 at 3.44 and 4 at 3.60 Å)", "Au": "9 Zr at 2.91 to 3.09 Å and 2 Au at 3.16 Å", "B": "6 Zr at 2.41 Å [BZr₆ octahedron]"}, "lowest_mixture_of_other_formulas": [{"formula": "Zr2Au", "space_group": "I4/mmm", "share_of_atoms": 0.5, "formation_energy_eV_per_atom": -0.452, "structure_is_from": "the Materials Project"}, {"formula": "ZrAu", "space_group": "P4/nmm", "share_of_atoms": 0.333, "formation_energy_eV_per_atom": -0.599, "structure_is_by_analogy": true}, {"formula": "ZrB2", "space_group": "P6/mmm", "share_of_atoms": 0.167, "formation_energy_eV_per_atom": -1.063, "structure_is_from": "the Materials Project"}], "energy_above_that_mixture_meV_per_atom": -15}, "structure": {"cell": {"a": 8.481, "c": 5.447}, "sites": [["Zr", "4d", "1/3", "2/3", 0], ["Zr", "6g", 0.234, 0, 0.25], ["Au", "6g", 0.5944, 0, 0.25], ["B", "2b", 0, 0, 0]], "relaxed_in": "r²SCAN", "before_relaxation": {"source": "a guess, made by putting other elements into another crystal's structure, and relaxing or resizing it with learned potentials", "space_group": "P6_3/mcm", "cell": {"a": 8.466, "c": 5.485}, "sites": [["Zr", "4d", "1/3", "2/3", 0], ["Zr", "6g", 0.2341, 0, 0.25], ["Au", "6g", 0.5949, 0, 0.25], ["B", "2b", 0, 0, 0]]}}, "notes_on_the_results": {"notes": ["The relaxed crystal is itself among the listed phases, one built by analogy with a form of Zr₅Sn₃B.", "No lower state came from starting with parallel or opposed spins."]}, "run_times": {"relaxation_and_ground_state": ["The learned potential PET-MAD, first guess at the structure, which DFT may not use (18 atoms): 9 s on 4 vCPUs (Intel Xeon).", "Our DFT code, r²SCAN single point, 5 runs (18 atoms): from 16 s (175 k-points, light settings) to 34 s (288 k-points, light settings) on 4 vCPUs (Intel Xeon), summing to 2.0 min.", "Our DFT code, r²SCAN single point, 14 runs (spin-polarised, light settings): from 9 s (18 atoms, 175 k-points) to 2.1 min (36 atoms, 144 k-points) on 16 vCPUs, summing to 8.3 min.", "Our DFT code, r²SCAN relaxation, 2 runs (18 atoms): 13 s (175 k-points, 5 steps) and 18 s (324 k-points, 4 steps) on 16 vCPUs (AMD EPYC).", "Our DFT code, r²SCAN single point with band energies (18 atoms, 175 k-points, bands at 78 k-points): 9 s on 16 vCPUs (AMD EPYC).", "Our DFT code, r²SCAN single point with density of states (18 atoms, 96 k-points, 768-point k-mesh for the density of states): 16 s on 16 vCPUs (AMD EPYC).", "Our DFT code, r²SCAN+SOC single point with density of states (18 atoms, 96 k-points, 768-point k-mesh for the density of states): 44 s on 16 vCPUs (AMD EPYC).", "Together these used 2.8 vCPU-hours."]}}